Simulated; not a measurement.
{"series": "Loss of a proton from Fe(II) with 1 × 1-hydroxyethane-1,1-diphosphonate, at a net charge of q", "what_changes": "the net charge q, by protons", "about": "These values are gathered from the members' own records, and the series may have further members that aren't given here. A pair of members is compared in the methods that have both. The methods disagree on it if two put it in opposite orders, each by more than any stated margin, and it's otherwise too close to tell if one is within that margin. Signs are counted likewise. A percentage is null where the mean size is within the margin. Agreement between methods doesn't show that they're right.", "quantities": [{"quantity": "pKa, with 12 outer waters", "methods_and_checks": ["Single points in def2-TZVPD and SMD water, with any CCSD(T) in a local approximation (DLPNO) and near its basis limit, on B3LYP-D4's structures and vibrations of the lowest forms that a learned potential proposed, at 25 °C. Any CCSD(T) has ωB97M-V's outer waters. All methods share their arrangements, which scatter by about 6 kJ/mol a solute, so small differences between members may be chance. Against 183 pKa values of complexes and oxoacids that were measured, or follow from measured constants, ωB97M-V's values with 12 outer waters were 1.6 powers of ten off on average (26% of their mean size), with a mean error of −0.3. The other methods' average misses were: PBE0-D3(BJ) 2.2, r²SCAN-D4 2.6, CCSD(T) 2.1 (on 81). Between like-charged cases that differ only in the ion or the ligand, the 1548 changes were off by 55% of their measured mean size, and 90% of the 1221 of a power of ten or more had the right sign. Within one oxidation state, the 563 changes were off by 80% of their measured mean size, and 85% of the 362 of a power of ten or more had the right sign. The check of ωB97M-V, whose marks were 2 powers of ten, 50% and 85%, was missed. "], "members": [{"member": "q = +1", "note": "[Fe(C₂H₇O₇P₂)(H₂O)₅]⁺ ⇌ [Fe(C₂H₆O₇P₂)(H₂O)₄] + H₂O + H⁺.", "ωB97M-V": 0.4, "PBE0-D3(BJ)": 0.3, "r²SCAN-D4": -0.8}, {"member": "q = 0", "note": "[Fe(C₂H₆O₇P₂)(H₂O)₄] ⇌ [Fe(C₂H₅O₇P₂)(H₂O)₄]⁻ + H⁺.", "ωB97M-V": 4.4, "PBE0-D3(BJ)": 4.1, "r²SCAN-D4": 3.7}, {"member": "q = −1", "note": "[Fe(C₂H₅O₇P₂)(H₂O)₄]⁻ ⇌ [Fe(C₂H₄O₇P₂)(H₂O)₄]²⁻ + H⁺.", "ωB97M-V": 5.7, "PBE0-D3(BJ)": 4.5, "r²SCAN-D4": 4.3}], "agreement": {"margin": 0.5, "all methods": {"on_each_member's_sign": {"agree": 2, "disagree": 0, "too_close_to_tell": 1}, "on_each_pair's_order": {"agree": 2, "disagree": 0, "too_close_to_tell": 1}}, "PBE0-D3(BJ) against ωB97M-V": {"on_each_member's_sign": {"agree": 2, "disagree": 0, "too_close_to_tell": 1}, "on_each_pair's_order": {"agree": 2, "disagree": 0, "too_close_to_tell": 1}, "mean_difference": -0.533, "mean_absolute_difference_as_percent_of_the_mean_size": 15.2, "mean_absolute_difference_in_changes_between_members_as_percent_of_their_mean_size": 20.8}, "r²SCAN-D4 against ωB97M-V": {"on_each_member's_sign": {"agree": 2, "disagree": 0, "too_close_to_tell": 1}, "on_each_pair's_order": {"agree": 3, "disagree": 0}, "mean_difference": -1.1, "mean_absolute_difference_as_percent_of_the_mean_size": 31.4, "mean_absolute_difference_in_changes_between_members_as_percent_of_their_mean_size": 13.2}}}, {"quantity": "pKa, with no outer waters", "methods_and_checks": ["Single points in def2-TZVPD and SMD water, with any CCSD(T) in a local approximation (DLPNO) and near its basis limit, on B3LYP-D4's structures and vibrations of the lowest forms that a learned potential proposed, at 25 °C. Each species' form was chosen by ωB97M-V, allowing for outer waters, and so needn't be its lowest without them, or in another method. Against 184 pKa values of complexes and oxoacids that were measured, or follow from measured constants, ωB97M-V's values with no outer waters were 3.7 powers of ten off on average (61% of their mean size), with a mean error of −1.6. The other methods' average misses were: PBE0-D3(BJ) 3.7, r²SCAN-D4 3.6, LC-ωPBE-D3(BJ) 3.8, CCSD(T) 4.3 (on 98). Between like-charged cases that differ only in the ion or the ligand, the 1583 changes were off by 91% of their measured mean size, and 87% of the 1256 of a power of ten or more had the right sign. Within one oxidation state, the 564 changes were off by 118% of their measured mean size, and 85% of the 363 of a power of ten or more had the right sign. The check of ωB97M-V, whose marks were 2 powers of ten, 50% and 85%, was missed. "], "members": [{"member": "q = +1", "note": "[Fe(C₂H₇O₇P₂)(H₂O)₅]⁺ ⇌ [Fe(C₂H₆O₇P₂)(H₂O)₄] + H₂O + H⁺.", "ωB97M-V": -4.6, "PBE0-D3(BJ)": -1.3, "r²SCAN-D4": -2.6, "LC-ωPBE-D3(BJ)": -2.1}, {"member": "q = 0", "note": "[Fe(C₂H₆O₇P₂)(H₂O)₄] ⇌ [Fe(C₂H₅O₇P₂)(H₂O)₄]⁻ + H⁺.", "ωB97M-V": 4.5, "PBE0-D3(BJ)": 7.2, "r²SCAN-D4": 5.5, "LC-ωPBE-D3(BJ)": 7.1}, {"member": "q = −1", "note": "[Fe(C₂H₅O₇P₂)(H₂O)₄]⁻ ⇌ [Fe(C₂H₄O₇P₂)(H₂O)₄]²⁻ + H⁺.", "ωB97M-V": 9.0, "PBE0-D3(BJ)": 11.6, "r²SCAN-D4": 10.2, "LC-ωPBE-D3(BJ)": 11.5}], "agreement": {"margin": 0.5, "all methods": {"on_each_member's_sign": {"agree": 3, "disagree": 0}, "on_each_pair's_order": {"agree": 3, "disagree": 0}}, "PBE0-D3(BJ) against ωB97M-V": {"on_each_member's_sign": {"agree": 3, "disagree": 0}, "on_each_pair's_order": {"agree": 3, "disagree": 0}, "mean_difference": 2.87, "mean_absolute_difference_as_percent_of_the_mean_size": 47.5, "mean_absolute_difference_in_changes_between_members_as_percent_of_their_mean_size": 5.1}, "r²SCAN-D4 against ωB97M-V": {"on_each_member's_sign": {"agree": 3, "disagree": 0}, "on_each_pair's_order": {"agree": 3, "disagree": 0}, "mean_difference": 1.4, "mean_absolute_difference_as_percent_of_the_mean_size": 23.2, "mean_absolute_difference_in_changes_between_members_as_percent_of_their_mean_size": 7.4}, "LC-ωPBE-D3(BJ) against ωB97M-V": {"on_each_member's_sign": {"agree": 3, "disagree": 0}, "on_each_pair's_order": {"agree": 3, "disagree": 0}, "mean_difference": 2.53, "mean_absolute_difference_as_percent_of_the_mean_size": 42.0, "mean_absolute_difference_in_changes_between_members_as_percent_of_their_mean_size": 0.7}}}]}